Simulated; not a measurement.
{"formula": "Mg3Rh13", "space_group": "Amm2", "property": "electric field gradients and quadrupole couplings", "method": {"name": "r²SCAN", "program": "dft", "known_error": "In our tests on 74 crystals, none a known magnet or with a U, 83 quadrupole couplings lay typically 10% from the measured ones, but small ones can be far off, and in four salts with nearly degenerate d orbitals Fe's Mössbauer splittings were mostly 1.6 to 3 times too large."}, "notes": ["The gradients are for atoms at rest. Vzz is the tensor's principal value of largest size. A coupling is the size of eQVzz/h, for the isotope's tabulated quadrupole moment Q (Stone, IAEA, INDC(NDS)-0833, 2021). A site's number counts its element's sites in the structure's order.", "The gradients are those of the magnetic state, whose order, uneven filling of the orbitals or slight distortion can give a site a gradient or an asymmetry that the structure's symmetry forbids. Where it makes a site's atoms differ, the largest is given. An NQR line leaves out the hyperfine field of that order, which would split it."], "caution": "Some of these results are doubtful; see the notes after them.", "structure": {"cell": {"a": 5.465, "b": 8.747, "c": 9.484}, "sites": [["Mg", "2a", 0, 0, 0], ["Mg", "4c", 0.2541, 0, 0.2668], ["Rh", "2a", 0, 0, 0.5156], ["Rh", "2b", 0.5, 0, 0.0105], ["Rh", "2b", 0.5, 0, 0.509], ["Rh", "4c", 0.2539, 0, 0.7587], ["Rh", "4d", 0, 0.2493, 0.3457], ["Rh", "4e", 0.5, 0.2434, 0.8487], ["Rh", "8f", 0.2521, 0.247, 0.5946]], "relaxed_in": "r²SCAN", "starting_structure": "a calculated one from the Alexandria database"}, "values": {"sites": {"Mg1": {"Vzz_1e21_V_per_m2": 0.69, "asymmetry": 0.72, "Vzz_axis": "along c", "isotope": "25Mg", "quadrupole_coupling_size_MHz": 3.34, "highest_NQR_line_MHz": 0.926}, "Mg2": {"Vzz_1e21_V_per_m2": 1.24, "asymmetry": 0.23, "Vzz_axis": "at 47° to its shortest bond (to Rh)", "isotope": "25Mg", "quadrupole_coupling_size_MHz": 5.95, "highest_NQR_line_MHz": 1.77}, "Rh1": {"Vzz_1e21_V_per_m2": -1.32, "asymmetry": 0.34}, "Rh2": {"Vzz_1e21_V_per_m2": 1.52, "asymmetry": 0.87}, "Rh3": {"Vzz_1e21_V_per_m2": -1.75, "asymmetry": 0.11}, "Rh4": {"Vzz_1e21_V_per_m2": -3.09, "asymmetry": 0.28}, "Rh5": {"Vzz_1e21_V_per_m2": -2.89, "asymmetry": 0.1}, "Rh6": {"Vzz_1e21_V_per_m2": -1.34, "asymmetry": 0.42}, "Rh7": {"Vzz_1e21_V_per_m2": -1.89, "asymmetry": 0.64}}}, "ground_state": {"method": "r²SCAN", "program": "dft", "energy_above_hull_meV_per_atom": 74, "magnetic_order": "ferromagnetic", "kind_of_order_is_decided_in_this_method": false}, "notes_on_the_results": {"notes": ["At Rh1, Rh2, Rh3, Rh4, Rh5, Rh6 and Rh7, a coarser mesh of k-points may change the gradient by up to a quarter, or by 0.04 × 10²¹ V/m² where it is small.", "Where the asymmetry is near 1, Vzz's sign and axis say little.", "The remaining notes are on the crystal's structure and ground state.", "The magnetic order is undecided, since the lowest states are too close to rank with confidence. DFT often gives a metal weak moments that the real one lacks, so this one's may not be real.", "The ground state leaves out spin–orbit coupling, which is strong on Rh, and can change or remove the moments, and with them the order and any gap."]}, "run_times": {"this_property": ["r²SCAN single point with electric field gradients, 2 runs (16 atoms, spin-polarised): 93 s (900 k-points) and 2.9 min (448 k-points) on 16 vCPUs."]}}